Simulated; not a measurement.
{"formula": "Na2Sc2MoO6", "space_group": "C2/m", "property": "band gap", "method": {"name": "HSE06, without phonons or spin–orbit coupling", "program": "dft", "known_error": "In our one test on a magnet of a 4d or 5d metal HSE06's gap was about 2 eV wider than the measured one, and in 44 magnetic insulators of 3d metals it missed by 0.7 eV on average."}, "notes": ["An atomic sphere holds only a third to three quarters of a 4d or 5d ion's spin.", "Coordinates of k are in the reciprocal axes of the conventional cell.", "The remaining notes are on the crystal's structure and ground state.", "The gap in r²SCAN+U may be too narrow, but a U on Mo or W can also open a gap in a crystal that is really a metal.", "r²SCAN+U can choose the wrong magnetic order, or give one to a crystal that really has none."], "caution": "Some of these results are doubtful; see the notes after them.", "structure": {"cell": {"a": 5.478, "b": 9.308, "c": 5.768, "beta": 108.84}, "sites": [["Na", "4g", 0, 0.1659, 0], ["Sc", "4h", 0, 0.3374, 0.5], ["Mo", "2c", 0, 0, 0.5], ["O", "4i", 0.2613, 0, 0.3009], ["O", "8j", 0.2227, 0.1639, 0.693]], "relaxed_in": "r²SCAN+U (U = 2.7 eV on Mo)", "starting_structure": "a calculated one from the Alexandria database"}, "values": {"band_gap_eV": 1.7, "gap_type": "direct", "valence_top_at": "zone-boundary point k = (0, 1, 0)", "conduction_bottom_at": "zone-boundary point k = (0, 1, 0)", "least_direct_gap_eV": 1.7, "sizes_of_the_largest_moments_within_atomic_spheres_μB": {"Mo": 1.1}}, "ground_state": {"method": "r²SCAN+U", "program": "dft", "energy_above_hull_meV_per_atom": 69, "band_gap_eV": 1.44, "magnetic_order": "ferromagnetic", "kind_of_order_is_decided_in_this_method": false}, "notes_on_the_results": {"notes": ["Both edges belong to the majority spin.", "HSE06 can hold up moments and open a false gap in a compound of a 4d or 5d metal that is really a metal, as many ruthenates and molybdates are.", "The remaining notes are on the crystal's structure and ground state.", "The magnetic order is undecided, since the lowest states are too close to rank with confidence.", "The gap depends on the order: in r²SCAN+U and on the same k-points, another state, with opposed spins and no net moment, has a gap that is 0.16 eV wider."]}, "run_times": {"this_property": ["HSE06 single point with band energies, 2 runs (11 atoms, 63 k-points, bands at 5 k-points, spin-polarised): 27 s each on 16 vCPUs.", "PBEsol+U single point, 2 runs (11 atoms, 3×3×3 k-mesh, spin-polarised): 7 s each on 4 vCPUs (Intel Xeon).", "PBEsol+U search for the lowest filling of the orbitals (11 atoms, 3×3×3 k-mesh, spin-polarised, light settings): 23 s on 4 vCPUs (Intel Xeon).", "Together these used 17 vCPU-minutes."]}}